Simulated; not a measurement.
{"film": "amorphous InGaZnO₄ of low density (4.75 g/cm³)", "defect": "one H in an oxygen vacancy", "method": "Plane-wave PAW DFT in VASP 6.6.1, with the potentials In_d, Ga_d_GW, Zn, O and H, at 450 eV, in a periodic amorphous cell of about 72 metal atoms, made self-consistent at the one k-point (¼, ¼, ¼). Each run begins with a rough one in PBEsol, which in a charged cell gives a BRMIX warning, as it starts from neutral atoms. Every run is a single point at a structure that r²SCAN relaxed in our DFT code, in a cell that a learned potential had quenched. A defect's structure is a minimum from a search about one site. It needn't be the lowest there, nor its charge the stable one. The cell has one defect for about 100 O, and a uniform background cancels any charge. Its O are matched to the perfect film's by the least movement, which also names any vacant site, and a distance from the defect is from the nearest of that site and its H. r²SCAN and LAK are meta-GGAs, and HSE06 is a screened hybrid. A shift is a core electron's binding energy, as XPS sees it, less its element's mean in the perfect cell. An initial-state shift has no hole, and is that of the depth of r²SCAN's 1s level, for the metals too. A shift with the hole comes from the cost in total energy of taking an electron from one atom's O 1s, In 3d, Ga 2p or Zn 2p shell and out of the cell, while the valence electrons relax, without spin, and the atoms and the other core electrons are held. That cost less the 1s level's depth is set against its mean over eight O, or two atoms of that metal, drawn at random from the perfect cell, and the difference is added to the initial-state shift. A defect's cell is aligned with the perfect one on the levels of the half of the atoms that lie furthest from the defect. The atoms described are any hydroxyl's O, the nearest metal to any H on metal and, where electrons are trapped, the nearby metal or pair of metals whose spheres gain most s electrons in r²SCAN. Beside an H, those must also match the metals that hold the electrons in our DFT code. If that leaves no O or no metal, the most changed one is added, which is that within 4 Å whose 1s level the defect moves most, up or down. In, Ga and Zn count as bonded to O within 2.65, 2.35 and 2.5 Å, and to H within 2.45, 2.2 and 2.25, and H to O within 1.3.", "film's_making": "The film is modelled by 8 cubic, periodic and stoichiometric cells of 168 atoms, with no surface and no hydrogen of their own. A learned potential cooled each from a melt, at 10 K/ps from 1,900 to 700 K, in a swollen box that it then released, which left it less dense, with wider voids. r²SCAN relaxed the cells to zero pressure, though a cube keeps a shear stress of about 1 GPa, and aged them: it put a vacancy (neutral, and +2) or a proton at each O, or a hydride beside each metal atom, relaxed, undid that and relaxed again, and kept any form that was over 0.04 eV lower with no O–O or metal–metal bond. A wider search can still find lower ones. A sputtered or ALD film isn't made so, and its structure may differ.", "known_errors": "An initial-state shift can have the wrong sign beside a defect: in our first 450 or so defects, r²SCAN's hole added 0.4 to 1.0 eV at a hydroxyl, and took 0.3 to 1.0 eV from a metal with trapped electrons, 0.2 ± 0.1 from a hydride's metal and 0.1 ± 0.2 from an O beside a vacancy. Beside a charged defect that was alone, with no free carriers, the shifts would be roughly 0.2 eV higher for each positive charge and lower for each negative one, which can be 100% of them, and that isn't added. The few drawn atoms leave the zero of the shifts with a hole unsure by about 0.04 eV, or 8% of a shift of 0.5 eV. In five defects' cells, a cutoff of 600 eV or four k-points moved r²SCAN's shifts by at most 0.01 eV, or 2% of their mean size. Between gases, such shifts were within about 5% of those of PySCF with all electrons, though each metal had only two or three gases. No larger cell was tried, and no second code has repeated a film.", "lab_check": "Against hydroxyls' measured O 1s shifts in eight crystalline hydroxides and oxyhydroxides, r²SCAN's were 14% (0.16 eV) off on average, mostly too small, which passes our bar of 25%. LAK's and HSE06's were 12% off. In amorphous InGaZnO₄, ZnGa₂O₄ and ZnAl₂O₄, seven separations of O 1s from a metal's line, less the same in that metal's own oxide, were 92% (0.23 eV) off in r²SCAN, which misses that bar, though the sources themselves scatter by 0.1 to 0.3 eV. The shifts of metal–metal bonds in GaSe and InSe had the right sign and were 33% too small, but are too few for a test. No shift at a vacancy or a hydride was checked.", "series": "XPS shifts: single H atoms in oxygen vacancies in amorphous InGaZnO₄ of low density (4.75 g/cm³)", "cell": {"name": "cell 6, site 164", "atoms_with_no_defect": "In24 Ga24 Zn24 O96", "side_Å": 13.84, "film's_density_g/cm³": 4.75}, "charge": "−1", "hydrogen_is": "H on metal", "metals_about_the_vacant_site_in_the_perfect_film": "In3", "atoms_within_4_Å_of_the_defect_or_described_below,_by_their_numbers_in_this_cell,_xyz_in_Å": "the vacant site: -0.50 -0.19 0.21; H 167: 0.00 0.00 0.00; In 20: 0.60 1.61 -0.64; In 17: 0.11 -0.53 2.04; O 157: -1.81 -1.28 1.59; In 16: -2.47 0.56 0.84; O 155: 2.20 0.17 1.43; O 125: -1.12 1.19 2.40; O 144: -1.49 2.27 -0.25; O 122: 2.31 0.76 -1.67; O 112: -0.87 -3.02 -0.59; O 138: -0.19 1.44 -2.66; Ga 39: 0.93 -3.01 0.00; O 114: 1.18 -2.41 1.69; O 118: 2.19 -2.19 -1.13; O 74: 1.44 2.86 0.87; O 161: -1.42 -1.23 -2.86; Zn 56: 0.19 -0.40 -3.35; In 7: 3.34 -0.49 -0.34; O 103: -3.86 -0.21 -0.52; In 13: -2.17 -3.34 1.12; Ga 40: 2.86 1.93 1.69; Ga 46: -1.44 -3.03 -2.36; In 2: -2.59 -2.85 3.95", "about_this_form": ["In r²SCAN this form's highest filled level lies over the conduction edge or within 0.3 eV of it, so in a larger cell the band may take its electrons.", "Its H is bonded as at charge +1, and metals nearby trap the two further electrons. Except in Ga-rich films with no In, such forms nearly always lie over their site's form at +1 in HSE06, even with the Fermi level at the conduction edge."], "atoms": [{"line": "O 1s of atom 157", "is": "the most changed O within 4 Å", "neighbours_(and_how_many_O_each_metal_has)": "In at 2.10 Å (5 O), In at 2.11 Å (5 O), In at 2.14 Å (4 O)", "from_the_defect_Å": 2.19, "in_the_perfect_film": "In at 2.03 Å (4 O), In at 2.05 Å (5 O), In at 2.15 Å (6 O)", "moved_from_there_Å": 1.2, "initial-state_shift_in_r²SCAN_eV": -0.71, "of_which_the_change_from_the_perfect_film_eV": -0.44, "shift_with_the_hole_eV": {"r²SCAN": -1.27, "LAK": -1.28, "HSE06": -1.33}}, {"line": "In 3d of atom 20", "is": "the nearest metal to an H on metal", "neighbours": "O at 2.14, 2.17, 2.17, 2.22 and 2.52 Å; H at 1.83 Å; nearest metal Zn at 2.99 Å", "from_the_defect_Å": 1.83, "in_the_perfect_film": "O at 2.08, 2.15, 2.15, 2.19 and 2.24 Å; nearest metal Zn at 3.07 Å", "moved_from_there_Å": 0.2, "initial-state_shift_in_r²SCAN_eV": 0.34, "of_which_the_change_from_the_perfect_film_eV": 0.19, "shift_with_the_hole_eV": {"r²SCAN": 0.07, "LAK": 0.12, "HSE06": 0.08}}, {"line": "In 3d of atom 2", "is": "a metal with a share of the trapped electrons", "neighbours": "O at 2.04, 2.19, 2.32 and 2.40 Å; nearest metal In at 2.90 Å", "from_the_defect_Å": 5.04, "in_the_perfect_film": "O at 2.00, 2.06, 2.13, 2.20 and 2.43 Å; nearest metal Zn at 3.13 Å", "moved_from_there_Å": 0.25, "s_electrons_gained_in_r²SCAN": 0.11, "initial-state_shift_in_r²SCAN_eV": -0.26, "of_which_the_change_from_the_perfect_film_eV": 0.06, "shift_with_the_hole_eV": {"r²SCAN": -1.07, "LAK": -1.08, "HSE06": -1.21}}, {"line": "In 3d of atom 13", "is": "a metal with a share of the trapped electrons", "neighbours": "O at 2.12, 2.14, 2.16 and 2.33 Å; nearest metal In at 2.90 Å", "from_the_defect_Å": 3.68, "in_the_perfect_film": "O at 2.03, 2.05, 2.06 and 2.08 Å; nearest metal Ga at 3.29 Å", "moved_from_there_Å": 0.53, "s_electrons_gained_in_r²SCAN": 0.08, "initial-state_shift_in_r²SCAN_eV": -0.02, "of_which_the_change_from_the_perfect_film_eV": -0.38, "shift_with_the_hole_eV": {"r²SCAN": -0.76, "LAK": -0.76, "HSE06": -0.86}}], "other_atoms_within_4_Å": {"columns": "the atom (and its neighbours), its distance from the defect in Å, its initial-state shift in r²SCAN, and the change in that from the perfect film, in eV", "rows": ["In 17 (5 O and 1 H, was 6 O) 1.96 -0.39 0.20", "In 16 (5 O) 2.20 0.25 0.00", "O 155 (In3Ga) 2.63 0.01 0.26", "O 125 (In2Zn) 2.66 -0.58 -0.25", "O 144 (In3Zn) 2.69 0.53 -0.04", "O 122 (In2Zn2) 2.95 -0.12 -0.01", "O 112 (InGa2) 2.97 0.08 -0.37", "O 138 (In3Zn) 3.03 0.14 0.03", "Ga 39 (4 O) 3.15 -0.22 -0.09", "O 114 (In2Ga) 3.15 -0.48 0.07", "O 118 (InGaZn) 3.30 0.04 -0.04", "O 74 (In2Ga) 3.32 0.09 0.01", "O 161 (Ga2Zn) 3.37 0.20 -0.03", "Zn 56 (3 O) 3.38 0.64 0.05", "In 7 (6 O) 3.39 -0.14 0.14", "O 103 (In3) 3.43 -0.33 -0.20", "Ga 40 (4 O) 3.84 -0.11 0.12", "Ga 46 (4 O) 3.95 0.02 -0.11"]}, "initial-state_shifts_in_r²SCAN_of_the_cell's_95_O": {"mean_change_from_the_perfect_film_of_the_12_within_4_Å_eV": -0.09, "greatest_eV": {"here": 1.14, "at_the_same_sites_in_the_perfect_film": 1.05}, "number_over_+0.8_eV": {"here": 3, "at_the_same_sites_in_the_perfect_film": 2}}, "rough_addition_to_the_shifts_beside_the_defect_if_it_were_alone,_with_no_background_or_free_carriers,_as_a_point_charge_in_the_film's_calculated_static_permittivity_eV": -0.32, "mean_seconds_for_one_hole_on_16_vCPUs,_with_the_last_two_starting_from_r²SCAN's_orbitals": {"the start in PBEsol": 284, "r²SCAN": 570, "LAK": 673, "HSE06": 3106}, "run_times": ["r²SCAN ground state, with core levels and field gradients, in VASP, 2 runs (168 atoms): 654 to 1,453 s each on 16 vCPUs (Intel Xeon).", "single points with a core hole in r²SCAN, then LAK, then HSE06, in VASP, 4 runs (168 atoms): 3,862 to 5,394 s each on 16 vCPUs (AMD EPYC).", "LAK ground state, with core levels and field gradients, in VASP (168 atoms): 791 s on 16 vCPUs (AMD EPYC).", "HSE06 ground state, with core levels and field gradients, in VASP (168 atoms): 2,274 s on 16 vCPUs (AMD EPYC)."]}